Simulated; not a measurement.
{"formula": "V2PdPt9", "space_group": "P4/mmm", "property": "magnetic moments under pressure", "method": {"name": "r²SCAN, from cells of slightly less and more volume with the shape and atoms relaxed, at 0 K", "program": "dft", "known_error": "In our tests of r²SCAN on three strongly magnetic metals, the net moment's fall with pressure was within 12% of the measured one in two of them, but three times too small in YFe₂, and in 29 crystals whose d ln m/d ln V was 1 or more, another meta-GGA found no magnetic order in half, and typically differed by a factor of two in the rest."}, "notes": ["The values leave out spin–orbit coupling.", "The remaining notes are on the crystal's structure and ground state.", "r²SCAN can give a metal moments that are too large, or that the real one lacks, and can choose the wrong order."], "values": {"log_moment_slope_with_log_volume": 1.95, "hydrostatic_bulk_modulus_GPa": 251}, "structure": {"cell": {"a": 3.892, "c": 11.783}, "sites": [["V", "2g", 0, 0, 0.3274], ["Pd", "1a", 0, 0, 0], ["Pt", "1c", 0.5, 0.5, 0], ["Pt", "2e", 0, 0.5, 0.5], ["Pt", "2h", 0.5, 0.5, 0.337], ["Pt", "4i", 0, 0.5, 0.1735]], "relaxed_in": "r²SCAN", "starting_structure": "a calculated one from the Alexandria database"}, "ground_state": {"method": "r²SCAN", "program": "dft", "energy_above_hull_meV_per_atom": 0, "magnetic_order": "antiferromagnetic"}, "notes_on_the_results": {"notes": ["With 2% less and more volume (steps of 0.02 in ln V), and the shape and atoms relaxed, in the same magnetic order, the pressure changes by +5.30 and −4.75 GPa, which is a bulk modulus of 251 GPa. Each 1% of volume changes a by 0.33% and c by 0.34%.", "The integral of the spin density's size, which is 0.31 μB per atom, changes by −3.92% when squeezed and by +3.88% when stretched, so d ln m/d ln V is 1.95."]}, "run_times": {"this_property": ["r²SCAN relaxation in a fixed cell, 5 runs (12 atoms, 486 k-points, spin-polarised): from 50 s (1 step) to 87 s (3 steps) on 16 vCPUs (Intel Xeon), summing to 5.3 min."]}}